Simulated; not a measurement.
{"material": "amorphous ZrO₂", "defect": "N in place of O", "method": "These results are calculated by density functional theory, in the hybrid HSE06 unless a key names another functional. The film is modelled by 6 periodic cells, with no surface, which were chosen from 12 for a low energy and a wide gap. First the learned potential PET-MAD-S 1.6 quenched them from the melt at about 70 K/ps, with springs to keep hot anions from pairing. r²SCAN then aged each by keeping whichever of over 100 local disturbances lowered it, and r²SCAN+rVV10 relaxed it to zero stress. Plain r²SCAN then relaxed its atoms once more. Each site is a random O atom of a cell. The film only relaxes about the defect, and isn't melted or annealed with it, so an impurity that was there during growth may be bonded otherwise. Our plane-wave PAW DFT code relaxed each charge at fixed volume and spin, first in r²SCAN (500 eV) from distorted starts and from the neighbouring charges' structures, and then in HSE06 (450 eV) from the best of those, at Γ. Spin–orbit coupling and zero-point motion are left out. Charged cells have Kumagai and Oba's correction, and vertical levels that of Gake et al., both in our own code, with the film's dielectric constants from perturbation theory in r²SCAN, at Γ in one to three of its cells.", "known_error": "In our tests, mostly on vacancies, H and main-group guests in oxides and nitrides, a site's thermodynamic level in HSE06 moved by 0.05 eV in VASP at the same structures (root mean square), by 0.2 in a cell four times as large, and by 0.2 with 60% more starts, which moved a mean of six sites by 0.1. Most hardly moved, and a few by 1 eV or more. Those starts moved HSE06's vertical levels by 0.4 eV, and formation energies in both HSE06 and r²SCAN by 0.2, apart from two sites in Si₃N₄. Where we compared them, HSE06's gaps of such cells lay from about 1.5 eV under measured ones (SiO₂ and AlN) to about 1 over (Nb₂O₅), so whether a level near an edge is in a real film's gap isn't settled.", "check_against_measurements": "In HSE06, eleven vertical levels in amorphous oxides were 0.9 eV from measured absorption, photoemission and detrapping energies (root mean square), which misses our bar of 0.6, though an absorption also has the attraction that these leave out. The error in a change was 1.2 eV, against 2.1 for predicting none. HSE06's thermodynamic levels in two silicate glasses failed against redox potentials in melts: under 80% of pairs were in order, and changes were worse than predicting none. A melt compensates each charge and these cells don't, and the errors follow the defect's charge, by about 1 eV for each unit.", "definitions": "A level is the Fermi level at which two relaxed charges are equal in energy, whatever barrier lies between them. A vertical level keeps the atoms of its first charge, and has no attraction between electron and hole. Each method's edges are its own highest filled and lowest empty levels of the same cell with nothing added. They can be tail states, and they and the film's own traps can lie on the miscoordinated atoms that a fast quench leaves. U is the level at which a charge gains an electron less that at which it loses one. It is given only at sites where every carrier is on or beside the defect, so its mean needn't be the difference of the mean levels. A carrier counts as spread if under about half of it lies in a sphere of 15 atoms' volume. So small a cell can't hold a shallow, hydrogen-like state. A state with no unpaired electron is spin-restricted. Each method has its own state of each charge, which is the lowest that it found, except that one with a spread carrier has to be 0.7 eV lower to count, and one with a carrier trapped elsewhere 0.5 eV. Charges that weren't tried can be lower, as the film itself can trap further carriers. A bond is any contact within 0.45 Å of the covalent radii's sum that no third atom bridges at over 80°. Formation energies have the Fermi level at the method's own valence edge, and exchange atoms with N₂ molecules and O₂ molecules. They leave out what the glass itself gained, where undoing the defect shows a gain. An atom's spin or share is that in its Voronoi cell.", "charges_tried": ["+1", "0", "−1"], "site": "5 of 6", "place_angstrom": [1.28, 7.68, 4.29], "bonds_of_the_O_that_was_there_in_r2scan": "Zr at 2.15, Zr at 2.19, Zr at 2.23, Zr at 2.43 Å", "the_host_cells_atoms_by_number_of_bonds_in_r2scan": {"O": {"2": 2, "3": 42, "4": 27, "5": 1}, "Zr": {"5": 1, "6": 13, "7": 16, "8": 6}}, "structure_before_relaxing_made_from_the_r2scan_host": {"lattice_angstrom": [[11.204, 0.225, 0.148], [0.222, 10.818, -0.21], [0.147, -0.21, 11.094]], "positions_angstrom": {"O1": [10.89, 10.2, 6.5], "O2": [0.36, 4.47, 8.98], "O3": [2.7, 1.7, 4.26], "O4": [1.97, 10.28, 7.81], "O5": [10.08, 2.82, 10.54], "O6": [5.48, 2.83, 4.78], "O7": [5.04, 0.45, 3.21], "O8": [6.17, 8.89, 4.09], "O9": [1.92, 9.09, 10.5], "O10": [4.14, 3.15, 9.76], "O11": [0.84, 1.11, 2.37], "O12": [7.77, 1.85, 2.73], "O13": [2.63, 1.55, 0.39], "O14": [1.19, 3.8, 0.32], "O15": [4.67, 7.08, 9.78], "O16": [3.24, 2.9, 6.46], "O17": [2.52, 5.21, 7.84], "O18": [7.47, 0.06, 6.06], "O19": [2.7, 5.44, 1.47], "O20": [10.28, 1.81, 4.56], "O21": [6.87, 7.38, 0.7], "O22": [0.3, 4.13, 6.04], "O23": [10.19, 2.56, 7.76], "O24": [10.8, 9.93, 1.43], "O25": [4.38, 7.54, 1.71], "O26": [7.12, 6.85, 3.22], "O27": [11.03, 7.25, 10.78], "O28": [4.79, 0.23, 5.97], "O29": [9.69, 4.94, 4.52], "O30": [9.7, 10.87, 9.05], "O31": [9.7, 5.46, 0.85], "O32": [10.07, 2.91, 2.05], "O33": [9.14, 7.84, 1.9], "O34": [2.51, 10.11, 5.38], "O35": [2.15, 5.13, 4.26], "O36": [9.0, 8.88, 10.55], "O37": [9.23, 0.97, 0.76], "O38": [6.36, 2.26, 7.9], "O39": [8.51, 8.19, 6.68], "O40": [6.8, 10.05, 9.03], "O41": [8.43, 10.26, 3.4], "O42": [9.81, 7.74, 4.38], "O43": [4.18, 0.34, 8.48], "O44": [7.2, 5.64, 5.64], "O45": [0.42, 6.78, 6.59], "O46": [3.89, 7.79, 4.62], "O47": [4.35, 9.53, 10.66], "O48": [1.83, 1.82, 8.64], "O49": [10.95, 10.18, 3.94], "O50": [1.6, 7.66, 1.62], "O51": [2.91, 10.03, 2.82], "O52": [8.48, 4.42, 7.31], "O53": [7.82, 2.66, 5.45], "O54": [4.72, 5.53, 3.45], "O55": [4.66, 5.13, 5.95], "O56": [5.74, 7.42, 6.9], "O57": [7.32, 7.23, 9.29], "O58": [0.99, 1.46, 6.32], "O59": [2.79, 7.69, 7.61], "O60": [0.53, 0.34, 10.2], "O61": [7.14, 1.96, 10.75], "O62": [0.31, 8.46, 8.47], "O63": [6.81, 9.99, 0.74], "O64": [9.6, 6.25, 8.82], "O65": [7.54, 4.67, 2.09], "O66": [2.15, 6.25, 10.26], "O67": [5.98, 4.94, 8.21], "O68": [3.77, 3.03, 2.38], "O69": [11.19, 6.23, 2.79], "O70": [7.97, 4.44, 10.28], "O71": [5.27, 4.54, 0.44], "Zr72": [6.42, 3.89, 6.37], "Zr73": [3.07, 7.94, 0.08], "Zr74": [6.74, 1.24, 4.27], "Zr75": [5.82, 5.89, 1.76], "Zr76": [6.13, 8.51, 10.31], "Zr77": [9.62, 4.12, 9.04], "Zr78": [8.42, 3.24, 0.89], "Zr79": [3.2, 1.03, 2.34], "Zr80": [0.26, 2.06, 0.53], "Zr81": [7.96, 0.06, 10.62], "Zr82": [11.11, 0.8, 8.26], "Zr83": [11.08, 8.49, 2.81], "Zr84": [0.84, 6.49, 8.65], "Zr85": [8.92, 6.85, 10.73], "Zr86": [10.99, 9.47, 10.43], "Zr87": [6.07, 3.49, 9.68], "Zr88": [9.68, 0.8, 2.75], "Zr89": [4.27, 6.28, 7.85], "Zr90": [3.67, 3.69, 4.51], "Zr91": [6.09, 0.3, 7.6], "Zr92": [0.67, 5.75, 0.69], "Zr93": [7.34, 8.83, 2.36], "Zr94": [0.93, 0.61, 4.47], "Zr95": [1.55, 3.49, 7.53], "Zr96": [9.26, 9.5, 5.44], "Zr97": [7.84, 6.55, 7.5], "Zr98": [3.29, 3.73, 0.51], "Zr99": [2.96, 0.88, 6.88], "Zr100": [2.69, -0.08, 9.9], "Zr101": [9.7, 3.31, 5.79], "Zr102": [1.42, 8.63, 6.53], "Zr103": [9.01, 5.92, 2.86], "Zr104": [5.75, 6.85, 4.9], "Zr105": [2.85, 6.77, 3.14], "Zr106": [4.32, 9.78, 4.24], "Zr107": [0.25, 5.83, 4.84], "N108": [1.28, 7.68, 4.29]}}, "gap_in_hse06_ev": 5.26, "gap_in_r2scan_ev": 4.09, "levels": [{"charges": "+1/0", "above_valence_edge_in_hse06_ev": 2.81, "below_conduction_edge_in_hse06_ev": 2.45, "above_valence_edge_in_r2scan_ev": 1.76}, {"charges": "0/−1", "above_valence_edge_in_hse06_ev": 2.08, "below_conduction_edge_in_hse06_ev": 3.18, "above_valence_edge_in_r2scan_ev": 1.31}, {"charges": "+1/−1", "above_valence_edge_in_hse06_ev": 2.44, "below_conduction_edge_in_hse06_ev": 2.81, "above_valence_edge_in_r2scan_ev": 1.54}], "vertical_levels": [{"from_charge": "0", "to_charge": "+1", "above_valence_edge_in_hse06_ev": 0.41, "below_conduction_edge_in_hse06_ev": 4.85}, {"from_charge": "0", "to_charge": "−1", "above_valence_edge_in_hse06_ev": 3.38, "below_conduction_edge_in_hse06_ev": 1.88}, {"from_charge": "−1", "to_charge": "0", "above_valence_edge_in_hse06_ev": 0.93, "below_conduction_edge_in_hse06_ev": 4.33}], "u_by_charge_in_hse06_ev": {"0": -0.74}, "states_in_hse06": [{"charge": "+1", "unpaired_electrons": 0, "carriers": "on or beside the defect", "lowest_of_the_charges_tried_at_fermi_levels": "below 2.44 eV", "formation_energy_in_hse06_ev": 2.57, "formation_energy_in_r2scan_ev": 3.57, "correction_included_in_hse06_ev": 0.07, "bonds_of_the_added_N": "O at 1.49, Zr at 2.21, Zr at 2.27, Zr at 2.30, Zr at 2.59 Å", "new_bonds_between_anions": ["O42–N108 at 1.49 Å"], "unpaired_electrons_tried_in_either_method": [0, 2], "starts": {"HSE06": 1, "r²SCAN": 11}, "largest_force_ev_per_angstrom": 0.038, "relaxed_positions_of_atoms_that_moved_over_0.15_angstrom": {"O10": [4.17, 3.02, 9.82], "O17": [2.64, 5.15, 7.93], "O33": [9.2, 7.91, 2.4], "O39": [8.59, 8.08, 6.29], "O42": [10.76, 7.95, 4.76], "O45": [0.61, 6.6, 6.67], "O49": [10.84, 10.28, 3.88], "Zr83": [11.18, 8.57, 2.73], "Zr85": [8.95, 6.85, 10.58], "Zr96": [9.29, 9.72, 5.46], "N108": [1.04, 7.87, 4.46]}}, {"charge": "0", "unpaired_electrons": 1, "carriers": "on or beside the defect", "formation_energy_in_hse06_ev": 5.38, "formation_energy_in_r2scan_ev": 5.33, "bonds_of_the_added_N": "Zr at 2.26, Zr at 2.28, Zr at 2.29, Zr at 2.33 Å", "atoms_with_most_spin": [{"atom": "N108", "spin": 0.76}, {"atom": "O42", "spin": 0.11, "from_the_added_atom_angstrom": 2.5, "bonds": "Zr at 2.13, Zr at 2.13, Zr at 2.35, Zr at 2.67 Å"}], "unpaired_electrons_tried_in_either_method": [1], "starts": {"HSE06": 1, "r²SCAN": 11}, "largest_force_ev_per_angstrom": 0.029, "relaxed_positions_of_atoms_that_moved_over_0.15_angstrom": {"O42": [10.01, 7.79, 4.45]}}, {"charge": "−1", "unpaired_electrons": 0, "lowest_of_the_charges_tried_at_fermi_levels": "above 2.44 eV", "formation_energy_in_hse06_ev": 7.46, "formation_energy_in_r2scan_ev": 6.64, "correction_included_in_hse06_ev": 0.07, "bonds_of_the_added_N": "Zr at 2.13, Zr at 2.14, Zr at 2.19, Zr at 2.30 Å", "unpaired_electrons_tried_in_either_method": [0], "starts": {"HSE06": 1, "r²SCAN": 8}, "largest_force_ev_per_angstrom": 0.033}]}